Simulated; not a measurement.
{"formula": "NaMo3S3", "space_group": "P6_3/m", "property": "relaxed structure and formation energy", "method": {"name": "r²SCAN", "program": "dft", "known_error": "On compounds other than oxides and halides in our tests, it missed measured formation enthalpies by 0.06 eV per atom and volumes by 1.6% on average. Its competing phases and elements may have used any of our builds. Put on one zero, their energies agreed within 0.13 meV per atom in nine of ten, but about one magnetic run in fifty ended in another state."}, "notes": ["A learned potential took the relaxation's first steps, and DFT finished it. No distortion of lower symmetry was looked for, except any that an order of spins or orbitals brings, so the crystal may be unstable against one.", "The hull is built from a list of measured and predicted phases of these elements, in the same method. Most of those were relaxed by a learned potential and then loosely by DFT, which in a few left the potential's cell as it was.", "In our tests the cohesive energies of 22 transition metals missed by 0.4 eV per atom on average, and a compound carries its elements' errors in proportion.", "The formation energy is relative to bcc Na, bcc Mo and orthorhombic S₈.", "Our list of phases has no other structure of this formula, so none was compared."], "caution": "Some of these results are doubtful; see the notes after them.", "structure": {"cell": {"a": 8.451, "c": 4.407}, "sites": [["Na", "2c", "1/3", "2/3", 0.25], ["Mo", "6h", 0.0466, 0.1989, 0.25], ["S", "6h", 0.3767, 0.2873, 0.25]], "relaxed_in": "r²SCAN", "before_relaxation": {"source": "a calculated one, made by putting other elements into a structure from the Materials Project or the Crystallography Open Database and relaxing it with the learned potential PET-OMat", "space_group": "P6_3/m", "cell": {"a": 8.583, "c": 4.428}, "sites": [["Na", "2c", "1/3", "2/3", 0.25], ["Mo", "6h", 0.0494, 0.1984, 0.25], ["S", "6h", 0.3716, 0.2785, 0.25]]}}, "values": {"formation_energy_eV_per_atom": -0.857, "energy_above_hull_meV_per_atom": 10, "cohesive_energy_eV_per_atom": 4.69, "band_gap_eV": 0.0, "states_at_fermi_level_per_eV_per_atom": 0.008, "unenhanced_sommerfeld_coefficient_mJ_per_K2_per_mol_of_atoms": 0.019, "density_g_per_cm3": 4.96, "volume_Å3_per_atom": 19.47, "magnetic_order": "none", "dimensions_of_bonding": 3, "is_polar": false, "nearest_neighbours_Å": {"Mo–S": 2.49, "Na–S": 3.17}, "neighbours": {"Na": "9 S (6 at 3.17 and 3 at 3.40 Å) [NaS₉ tricapped trigonal prism]", "Mo": "4 S (1 at 2.49, 1 at 2.50 and 2 at 2.59 Å) and 6 Mo (2 at 2.64 and 4 at 2.68 Å)", "S": "4 Mo (1 at 2.49, 1 at 2.50 and 2 at 2.59 Å) and 3 Na (2 at 3.17 and 1 at 3.40 Å)"}, "shortest_distances_of_other_pairs_Å": {"Na–Mo": 3.45}, "lowest_mixture_of_other_formulas": [{"formula": "NaMo3S4", "space_group": "P-1", "share_of_atoms": 0.476, "formation_energy_eV_per_atom": -0.942, "structure_is_by_analogy": true}, {"formula": "Na7Mo12S16", "space_group": "P-1", "share_of_atoms": 0.417, "formation_energy_eV_per_atom": -1.004, "structure_is_by_analogy": true}, {"formula": "Mo", "share_of_atoms": 0.107}], "energy_above_that_mixture_meV_per_atom": 10}, "notes_on_the_results": {"notes": ["The states at the Fermi level are averaged over about 0.1 eV. The mesh of k-points doesn't resolve so few, so they and the Sommerfeld coefficient are only rough.", "Through its 9 S, Na shares faces with 2 Na and 3 Mo, edges with 6 Na and 6 Mo, and corners with 15 Mo. Through its 4 S, Mo shares a face with 1 Na, edges with 2 Na and 4 Mo, and corners with 5 Na and 4 Mo (Mo–S–Mo 64 to 117°).", "No moments survive from a start with parallel spins.", "It has no gap, as the valence and conduction bands overlap, by at least 0.04 eV.", "Its bands, in r²SCAN, touch or overlap only slightly, and that functional can close a real gap."]}, "run_times": {"relaxation_and_ground_state": ["The learned potential PET-MAD, first guess at the structure, which DFT may not use (14 atoms): 9 s on 4 vCPUs (AMD EPYC).", "r²SCAN single point, 2 runs (14 atoms): 7 s (45 k-points, spin-polarised) and 10 s (225 k-points) on 4 vCPUs.", "r²SCAN relaxation (14 atoms, 45 k-points, 6 steps): 5 s on 4 vCPUs (AMD EPYC 9R45).", "r²SCAN single point with band energies, 3 runs (14 atoms, 112 k-points): from 4 s (bands at 10 k-points) to 58 s (bands at 333 k-points) on 4 vCPUs, summing to 86 s.", "Together these used 7.8 vCPU-minutes."]}}